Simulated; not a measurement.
{"subject": "A step of wet etching: the Si–N bond of SiF₂–NH in the ring SiF₂NH(SiH₂NH)₃, attacked in water by HF, with 3 further water molecules", "context": "The cluster is a free molecule that stands for one site of silicon nitride, with no lattice to hold it. The etchant is met in dilute HF. Clusters and etchants are crossed systematically, so this needn't be a workable etch, and one step's rate isn't a film's etch rate.", "cluster_smiles": "F[Si:1]1(F)N[SiH2]N[SiH2]N[SiH2][NH:2]1", "etchant_smiles": "[FH:3]", "numbered_atoms": "1 is the centre, 2 leaves it, and 3 or an atom like it attacks. Protons on N, O, S and halogens are free to move, so the names are of the starting forms.", "total_charge": 0, "method": {"search": "A learned potential (OrbMol-v2), with a correction for the solvent that we fitted to DFT, searched at random for the complexes, intermediates and saddles, with protons passing directly or by way of the other molecules. It kept only paths on which the named etchant breaks the named bond, though a water may bind the centre too, and which leave the cluster's other bonds whole. So an attack by another of the molecules, on another bond or on a capping group may be faster. Most of that search ran on a quicker network that we taught to copy the potential, which then refined the lowest. All structures are closed shells, so no path by way of radicals, or of the solid's own electrons and holes, was searched.", "structures_and_vibrations": "B3LYP-D4 in PySCF, in a C-PCM continuum of water with SMD's radii (but at least 2 Å for metals), then converged the lowest candidates, followed each saddle downhill to both its ends by relaxations in short steps, and gave the vibrations, by differences of its forces. Its basis is def2-SVP on H to F, and def2-TZVP on heavier atoms without the main groups' f functions, with diffuse functions on N, chalcogens and halogens. Every structure, vibration and energy here is from DFT or beyond. ", "energies": "Final energies are single points by PySCF, in the def2-TZVPD basis with density fitting, in SMD's continuum of water at 25 °C, with SMD18's radii for Br and I and at least 2 Å for each metal. Elements past Kr have def2's scalar-relativistic core potentials, and there is no other relativity, no spin–orbit coupling and no counterpoise correction. The second continuum is C-PCM, with 1.2 times the van der Waals radii (1.32 Å for H, and at least 2.4 Å for metals) and no surface tensions. The values in a vacuum are on the same structures. There most ions with two or more negative charges don't bind their last electrons, which only the basis holds in. CCSD(T) is a composite estimate of its basis limit in a vacuum, with ωB97M-V's solvation energy added: Hartree–Fock in quadruple zeta, MP2's correlation extrapolated from triple and quadruple zeta (both by PySCF), and Psi4's DLPNO-CCSD(T) less its local MP2 in triple zeta, with its normal cut-offs, but for a tight one on pairs and looser ones on triples. The bases are jun-cc-pV(n+d)Z for H, B to F and Al to Cl, cc-pwCVnZ for the d block, and aug-cc-pwCVnZ less its highest diffuse shell for the heavier p block, with core potentials from Cu on. The d block's outer cores and the heavier p block's d shells are correlated, and other cores are frozen. On 14 small reactions of ours, the local approximation was 0.014 eV (0.6% of their mean size) from canonical CCSD(T) on average, and at most 0.04 eV (3%), and bound every complex a little too weakly.", "charges_and_bond_orders": "Charges, Wiberg's bond orders (both in intrinsic atomic orbitals) and frontier levels are ωB97M-V's in SMD. Atoms are numbered by their lines in that point's own structure, and angles are in degrees.", "free_energies": "A free energy adds to each method's energy the zero-point and thermal terms of a rigid rotor and harmonic oscillator, with Grimme's free-rotor entropy for soft modes, at 1 mol/L. Each state is the lowest arrangement that was found for it, with no symmetry number or entropy of conformers, so values are for one bond. Changes of conformer and of hydrogen bonds, the moves of protons away from an intermediate's centre or within the reactants' and products' complexes, and a metal's uptake of water are all taken to be fast.", "barriers_and_rates": "The barrier is the largest rise in free energy along the path, from the separate reactants, their complex, or any intermediate that is reached before that rise's top. B3LYP-D4, with estimated thermal terms, judges which minima off the path are so reached. But where such a minimum seemed deep enough to raise the barrier, and its way in lay within about 30 kJ/mol of that top, ωB97M-V at 25 °C settles it for all methods. Every method's barrier is along the path that is lowest by ωB97M-V, which needn't be its own lowest. Rates are Eyring's, with no tunnelling or recrossing. The continuum is that of pure water at 25 °C at every temperature, which is a rough stand-in for a hot or concentrated bath, and its own entropy is counted in the energy. Bringing molecules together costs a gas's entropy here, so a barrier from the separate reactants probably grows too fast with temperature, by roughly 15 kJ/mol in 100 K, and these rates give no reliable activation energy."}, "known_errors": "These calculations missed their check against measurements, in every method. On 31 measured rates of molecules in water, ωB97M-V's barriers are 13 kJ/mol (17%) off on average, which is over a hundredfold in rate. It orders 49 of 53 clearly different pairs of molecules' rates rightly, but its differences are about as far off as the measured ones are large. Against 19 etch rates of Si, Ge and their compounds, each taken as one site's barrier, it's 27 kJ/mol (30%) off, and orders only 16 of 21 clear pairs rightly, so it doesn't predict selectivities. Its 22 activation energies are 30 kJ/mol (51%) too low on average. No molecule tested an oxidation, fluoride's attack on Si, or any bond of Si or Ge but Si–O, and nothing tested HfO₂, ZrO₂, a low-k film or any III–V compound but AlN. For Si–N bonds, ωB97M-V's barriers are 38 kJ/mol (40%) too low on average against six etch rates of silicon nitride, and they wrongly make it faster than silica in dilute HF. In our own tests, three new searches in place of the one, with an earlier and less thorough way of following them up, moved 102 barriers by 4 kJ/mol (6%) on average, 13 of them by over 10, and by at most 26. Converging and vibrating the structures again in a triple-zeta basis on every atom moved 21 smaller cases' barriers by 1.2 kJ/mol (1.4%) on average, and by at most 4. The forces leave out the grid's response. Adding it, on a finer grid, moved 34 structures' free energies by 0.3 kJ/mol on average (0.4% of a typical barrier), and by at most 3.", "separate_reactants": {"about": "The zero of every level is the cluster alone at 1 mol/L, and the etchant together with its waters at 1 mol/L, each in the continuum.", "cluster": {"centre": "Si2", "centre's_charge": 1.96, "centre's_neighbours": [{"atoms": "Si2–N10", "group": "NH(Si), which leaves", "length_ang": 1.69, "bond_order": 0.81, "charge": -1.21, "hydrogen_bonds_accepted": 0}, {"atoms": "Si2–F1", "group": "F", "length_ang": 1.61, "bond_order": 0.64, "charge": -0.58, "hydrogen_bonds_accepted": 0, "angle_from_the_leaving_atom": 113}, {"atoms": "Si2–F3", "group": "F", "length_ang": 1.614, "bond_order": 0.61, "charge": -0.58, "hydrogen_bonds_accepted": 0, "angle_from_the_leaving_atom": 106}, {"atoms": "Si2–N4", "group": "NH(Si)", "length_ang": 1.686, "bond_order": 0.83, "charge": -1.21, "hydrogen_bonds_accepted": 0, "angle_from_the_leaving_atom": 114}], "highest_filled_eV": -9.672, "lowest_empty_eV": 0.841}, "etchant_with_its_waters": {"molecules": "HF + 3 H₂O", "highest_filled_eV": -11.694}}, "mechanism": "associative: the centre takes a new group, and the bond breaks afterwards", "lowest_path_found": [{"point": "the reactants' complex", "molecules": "Si₄H₁₀N₄F₂ + HF + 3 H₂O", "free_energy_at_25_C_kJ_per_mol": {"ωB97M-V": 29.4, "PBE0-D3(BJ)": 23.0, "r²SCAN-D4": 22.4, "LC-ωPBE-D3(BJ)": 29.6, "ωB97M-V in C-PCM": 34.0}, "energy_without_thermal_terms_by_ωB97M-V_kJ_per_mol": -30.2, "centre": "Si2", "centre's_charge": 1.95, "centre's_neighbours": [{"atoms": "Si2–N10", "group": "NH(Si), which leaves", "length_ang": 1.684, "bond_order": 0.83, "charge": -1.21, "hydrogen_bonds_accepted": 0}, {"atoms": "Si2–F1", "group": "F", "length_ang": 1.621, "bond_order": 0.61, "charge": -0.57, "hydrogen_bonds_accepted": 1, "angle_from_the_leaving_atom": 106}, {"atoms": "Si2–F3", "group": "F", "length_ang": 1.613, "bond_order": 0.63, "charge": -0.58, "hydrogen_bonds_accepted": 0, "angle_from_the_leaving_atom": 113}, {"atoms": "Si2–N4", "group": "NH(Si)", "length_ang": 1.689, "bond_order": 0.83, "charge": -1.22, "hydrogen_bonds_accepted": 0, "angle_from_the_leaving_atom": 115}]}, {"point": "saddle 1", "what": "Between the two ends of its descents, Si2–F11 forms and H25 moves from F11 to O12.", "unstable_mode_per_cm": "179i", "that_mode_mostly_changes": ["Si2–F11", "F11–H25", "O12–H25"], "free_energy_at_25_C_kJ_per_mol": {"ωB97M-V": 36.6, "PBE0-D3(BJ)": 36.2, "r²SCAN-D4": 30.6, "LC-ωPBE-D3(BJ)": 35.5, "ωB97M-V in C-PCM": 46.2}, "energy_without_thermal_terms_by_ωB97M-V_kJ_per_mol": -18.7, "centre": "Si2", "centre's_charge": 1.93, "centre's_neighbours": [{"atoms": "Si2–N10", "group": "NH(Si), which leaves", "length_ang": 1.703, "bond_order": 0.79, "charge": -1.2, "hydrogen_bonds_accepted": 0}, {"atoms": "Si2–F1", "group": "F", "length_ang": 1.639, "bond_order": 0.57, "charge": -0.6, "hydrogen_bonds_accepted": 0, "angle_from_the_leaving_atom": 100}, {"atoms": "Si2–F3", "group": "F", "length_ang": 1.612, "bond_order": 0.63, "charge": -0.58, "hydrogen_bonds_accepted": 0, "angle_from_the_leaving_atom": 115}, {"atoms": "Si2–N4", "group": "NH(Si)", "length_ang": 1.704, "bond_order": 0.78, "charge": -1.19, "hydrogen_bonds_accepted": 0, "angle_from_the_leaving_atom": 122}, {"atoms": "Si2–F11", "group": "F", "length_ang": 2.385, "bond_order": 0.15, "charge": -0.62, "hydrogen_bonds_accepted": 1, "angle_from_the_leaving_atom": 82}], "other_changing_bonds": [{"atoms": "F11–H25", "length_ang": 1.171, "bond_order": 0.38}, {"atoms": "O12–H25", "length_ang": 1.175, "bond_order": 0.45}], "other_imaginary_modes_counted_as_real_per_cm": ["34i"]}, {"point": "intermediate 1", "what": "an adduct", "molecules": "Si₄H₁₁N₄F₃ + 3 H₂O", "free_energy_at_25_C_kJ_per_mol": {"ωB97M-V": -4.0, "PBE0-D3(BJ)": 2.9, "r²SCAN-D4": -5.1, "LC-ωPBE-D3(BJ)": -2.2, "ωB97M-V in C-PCM": 2.4}, "energy_without_thermal_terms_by_ωB97M-V_kJ_per_mol": -77.8, "centre": "Si2", "centre's_charge": 1.91, "centre's_neighbours": [{"atoms": "Si2–N10", "group": "NH(Si), which leaves", "length_ang": 1.733, "bond_order": 0.74, "charge": -1.19, "hydrogen_bonds_accepted": 1}, {"atoms": "Si2–F1", "group": "F", "length_ang": 1.718, "bond_order": 0.48, "charge": -0.62, "hydrogen_bonds_accepted": 1, "angle_from_the_leaving_atom": 93}, {"atoms": "Si2–F3", "group": "F", "length_ang": 1.642, "bond_order": 0.59, "charge": -0.6, "hydrogen_bonds_accepted": 0, "angle_from_the_leaving_atom": 118}, {"atoms": "Si2–N4", "group": "NH(Si)", "length_ang": 1.735, "bond_order": 0.73, "charge": -1.18, "hydrogen_bonds_accepted": 0, "angle_from_the_leaving_atom": 124}, {"atoms": "Si2–F11", "group": "F", "length_ang": 1.765, "bond_order": 0.41, "charge": -0.62, "hydrogen_bonds_accepted": 0, "angle_from_the_leaving_atom": 88}]}, {"point": "saddle 2", "what": "Between the two ends of its descents, H31 moves from O14 to N10.", "unstable_mode_per_cm": "828i", "that_mode_mostly_changes": ["N10–H31", "O14–H31"], "free_energy_at_25_C_kJ_per_mol": {"ωB97M-V": 13.0, "PBE0-D3(BJ)": 11.6, "r²SCAN-D4": 0.4, "LC-ωPBE-D3(BJ)": 11.6, "ωB97M-V in C-PCM": 20.5}, "energy_without_thermal_terms_by_ωB97M-V_kJ_per_mol": -55.4, "centre": "Si2", "centre's_charge": 1.92, "centre's_neighbours": [{"atoms": "Si2–N10", "group": "NH(Si), which leaves", "length_ang": 1.79, "bond_order": 0.63, "charge": -1.1, "hydrogen_bonds_accepted": 1}, {"atoms": "Si2–F1", "group": "F", "length_ang": 1.719, "bond_order": 0.49, "charge": -0.62, "hydrogen_bonds_accepted": 1, "angle_from_the_leaving_atom": 91}, {"atoms": "Si2–F3", "group": "F", "length_ang": 1.638, "bond_order": 0.6, "charge": -0.59, "hydrogen_bonds_accepted": 0, "angle_from_the_leaving_atom": 115}, {"atoms": "Si2–N4", "group": "NH(Si)", "length_ang": 1.715, "bond_order": 0.79, "charge": -1.19, "hydrogen_bonds_accepted": 0, "angle_from_the_leaving_atom": 121}, {"atoms": "Si2–F11", "group": "F", "length_ang": 1.746, "bond_order": 0.43, "charge": -0.61, "hydrogen_bonds_accepted": 0, "angle_from_the_leaving_atom": 89}], "other_changing_bonds": [{"atoms": "N10–H31", "length_ang": 1.361, "bond_order": 0.37}, {"atoms": "O14–H31", "length_ang": 1.172, "bond_order": 0.47}]}, {"point": "intermediate 2", "what": "an adduct", "molecules": "Si₄H₁₁N₄F₃ + 3 H₂O", "free_energy_at_25_C_kJ_per_mol": {"ωB97M-V": -13.8, "PBE0-D3(BJ)": -7.9, "r²SCAN-D4": -13.7, "LC-ωPBE-D3(BJ)": -11.9, "ωB97M-V in C-PCM": -10.2}, "energy_without_thermal_terms_by_ωB97M-V_kJ_per_mol": -81.7, "centre": "Si2", "centre's_charge": 1.94, "centre's_neighbours": [{"atoms": "Si2–N10", "group": "NH₂(Si), which leaves", "length_ang": 1.85, "bond_order": 0.54, "charge": -0.97, "hydrogen_bonds_accepted": 0}, {"atoms": "Si2–F1", "group": "F", "length_ang": 1.636, "bond_order": 0.61, "charge": -0.59, "hydrogen_bonds_accepted": 0, "angle_from_the_leaving_atom": 113}, {"atoms": "Si2–F3", "group": "F", "length_ang": 1.696, "bond_order": 0.51, "charge": -0.65, "hydrogen_bonds_accepted": 0, "angle_from_the_leaving_atom": 88}, {"atoms": "Si2–N4", "group": "NH(Si)", "length_ang": 1.712, "bond_order": 0.8, "charge": -1.19, "hydrogen_bonds_accepted": 0, "angle_from_the_leaving_atom": 122}, {"atoms": "Si2–F11", "group": "F", "length_ang": 1.715, "bond_order": 0.47, "charge": -0.62, "hydrogen_bonds_accepted": 1, "angle_from_the_leaving_atom": 88}]}, {"point": "saddle 3", "what": "Between the two ends of its descents, Si2–O12 forms.", "unstable_mode_per_cm": "76i", "that_mode_mostly_changes": ["Si2–O12"], "free_energy_at_25_C_kJ_per_mol": {"ωB97M-V": 11.1, "PBE0-D3(BJ)": 26.1, "r²SCAN-D4": 14.3, "LC-ωPBE-D3(BJ)": 18.4, "ωB97M-V in C-PCM": 14.9}, "energy_without_thermal_terms_by_ωB97M-V_kJ_per_mol": -56.6, "centre": "Si2", "centre's_charge": 1.91, "centre's_neighbours": [{"atoms": "Si2–N10", "group": "NH₂(Si), which leaves", "length_ang": 1.915, "bond_order": 0.49, "charge": -0.95, "hydrogen_bonds_accepted": 0}, {"atoms": "Si2–F1", "group": "F", "length_ang": 1.668, "bond_order": 0.57, "charge": -0.61, "hydrogen_bonds_accepted": 0, "angle_from_the_leaving_atom": 151}, {"atoms": "Si2–F3", "group": "F", "length_ang": 1.677, "bond_order": 0.53, "charge": -0.62, "hydrogen_bonds_accepted": 0, "angle_from_the_leaving_atom": 87}, {"atoms": "Si2–N4", "group": "NH(Si)", "length_ang": 1.736, "bond_order": 0.71, "charge": -1.2, "hydrogen_bonds_accepted": 0, "angle_from_the_leaving_atom": 104}, {"atoms": "Si2–F11", "group": "F", "length_ang": 1.689, "bond_order": 0.52, "charge": -0.62, "hydrogen_bonds_accepted": 1, "angle_from_the_leaving_atom": 86}, {"atoms": "Si2–O12", "group": "OH₂", "length_ang": 2.493, "bond_order": 0.15, "charge": -0.75, "hydrogen_bonds_accepted": 0, "angle_from_the_leaving_atom": 75}]}, {"point": "intermediate 3", "what": "an adduct", "molecules": "Si₄H₁₃N₄OF₃ + 2 H₂O", "free_energy_at_25_C_kJ_per_mol": {"ωB97M-V": 8.4, "PBE0-D3(BJ)": 15.0, "r²SCAN-D4": 5.6, "LC-ωPBE-D3(BJ)": 7.2, "ωB97M-V in C-PCM": 11.6}, "energy_without_thermal_terms_by_ωB97M-V_kJ_per_mol": -68.7, "note": "It's the same molecule as intermediate 4, but for its conformer and any protons away from the centre, with a like group named as the one that leaves. So no saddle need be crossed between them.", "centre": "Si2", "centre's_charge": 1.89, "centre's_neighbours": [{"atoms": "Si2–N10", "group": "NH₂(Si), which leaves", "length_ang": 1.988, "bond_order": 0.42, "charge": -0.94, "hydrogen_bonds_accepted": 0}, {"atoms": "Si2–F1", "group": "F", "length_ang": 1.701, "bond_order": 0.51, "charge": -0.64, "hydrogen_bonds_accepted": 0, "angle_from_the_leaving_atom": 85}, {"atoms": "Si2–F3", "group": "F", "length_ang": 1.69, "bond_order": 0.52, "charge": -0.64, "hydrogen_bonds_accepted": 0, "angle_from_the_leaving_atom": 89}, {"atoms": "Si2–N4", "group": "NH(Si)", "length_ang": 1.793, "bond_order": 0.64, "charge": -1.2, "hydrogen_bonds_accepted": 0, "angle_from_the_leaving_atom": 92}, {"atoms": "Si2–F11", "group": "F", "length_ang": 1.718, "bond_order": 0.49, "charge": -0.6, "hydrogen_bonds_accepted": 1, "angle_from_the_leaving_atom": 173}, {"atoms": "Si2–O12", "group": "OH₂", "length_ang": 1.873, "bond_order": 0.41, "charge": -0.7, "hydrogen_bonds_accepted": 0, "angle_from_the_leaving_atom": 87}]}, {"point": "intermediate 4", "what": "an adduct", "molecules": "Si₄H₁₃N₄OF₃ + 2 H₂O", "free_energy_at_25_C_kJ_per_mol": {"ωB97M-V": 6.5, "PBE0-D3(BJ)": 18.1, "r²SCAN-D4": 5.7, "LC-ωPBE-D3(BJ)": 9.5, "ωB97M-V in C-PCM": 12.6}, "energy_without_thermal_terms_by_ωB97M-V_kJ_per_mol": -67.8, "note": "It's the same molecule as intermediate 3, but for its conformer and any protons away from the centre, with a like group named as the one that leaves. So no saddle need be crossed between them.", "centre": "Si2", "centre's_charge": 1.89, "centre's_neighbours": [{"atoms": "Si2–N10", "group": "NH(Si), which leaves", "length_ang": 1.766, "bond_order": 0.66, "charge": -1.2, "hydrogen_bonds_accepted": 0}, {"atoms": "Si2–F1", "group": "F", "length_ang": 1.725, "bond_order": 0.48, "charge": -0.62, "hydrogen_bonds_accepted": 1, "angle_from_the_leaving_atom": 92}, {"atoms": "Si2–F3", "group": "F", "length_ang": 1.688, "bond_order": 0.5, "charge": -0.63, "hydrogen_bonds_accepted": 0, "angle_from_the_leaving_atom": 91}, {"atoms": "Si2–N4", "group": "NH₂(Si)", "length_ang": 1.958, "bond_order": 0.44, "charge": -0.94, "hydrogen_bonds_accepted": 0, "angle_from_the_leaving_atom": 96}, {"atoms": "Si2–F11", "group": "F", "length_ang": 1.704, "bond_order": 0.52, "charge": -0.64, "hydrogen_bonds_accepted": 0, "angle_from_the_leaving_atom": 176}, {"atoms": "Si2–O12", "group": "OH₂", "length_ang": 1.916, "bond_order": 0.4, "charge": -0.69, "hydrogen_bonds_accepted": 0, "angle_from_the_leaving_atom": 92}]}, {"point": "saddle 4", "what": "Between the two ends of its descents, H26 moves from O13 to O14, H29 moves from O12 to O13 and H30 moves from O14 to N10.", "unstable_mode_per_cm": "732i", "that_mode_mostly_changes": ["O14–H26", "O13–H26"], "free_energy_at_25_C_kJ_per_mol": {"ωB97M-V": 25.5, "PBE0-D3(BJ)": 27.8, "r²SCAN-D4": 9.3, "LC-ωPBE-D3(BJ)": 22.2, "ωB97M-V in C-PCM": 36.8}, "energy_without_thermal_terms_by_ωB97M-V_kJ_per_mol": -45.1, "centre": "Si2", "centre's_charge": 1.88, "centre's_neighbours": [{"atoms": "Si2–N10", "group": "NH(Si), which leaves", "length_ang": 1.842, "bond_order": 0.58, "charge": -1.14, "hydrogen_bonds_accepted": 1}, {"atoms": "Si2–F1", "group": "F", "length_ang": 1.734, "bond_order": 0.46, "charge": -0.61, "hydrogen_bonds_accepted": 0, "angle_from_the_leaving_atom": 90}, {"atoms": "Si2–F3", "group": "F", "length_ang": 1.712, "bond_order": 0.5, "charge": -0.65, "hydrogen_bonds_accepted": 0, "angle_from_the_leaving_atom": 177}, {"atoms": "Si2–N4", "group": "NH₂(Si)", "length_ang": 2.01, "bond_order": 0.4, "charge": -0.94, "hydrogen_bonds_accepted": 0, "angle_from_the_leaving_atom": 93}, {"atoms": "Si2–F11", "group": "F", "length_ang": 1.7, "bond_order": 0.52, "charge": -0.64, "hydrogen_bonds_accepted": 0, "angle_from_the_leaving_atom": 93}, {"atoms": "Si2–O12", "group": "OH", "length_ang": 1.77, "bond_order": 0.55, "charge": -0.86, "hydrogen_bonds_accepted": 1, "angle_from_the_leaving_atom": 90}], "other_changing_bonds": [{"atoms": "N10–H30", "length_ang": 1.54, "bond_order": 0.24}, {"atoms": "O12–H29", "length_ang": 1.482, "bond_order": 0.22}, {"atoms": "O13–H26", "length_ang": 1.17, "bond_order": 0.46}, {"atoms": "O13–H29", "length_ang": 1.046, "bond_order": 0.62}, {"atoms": "O14–H26", "length_ang": 1.256, "bond_order": 0.38}, {"atoms": "O14–H30", "length_ang": 1.071, "bond_order": 0.6}]}, {"point": "intermediate 5", "what": "an adduct", "molecules": "Si₄H₁₃N₄OF₃ + 2 H₂O", "free_energy_at_25_C_kJ_per_mol": {"ωB97M-V": -54.2, "PBE0-D3(BJ)": -40.5, "r²SCAN-D4": -50.9, "LC-ωPBE-D3(BJ)": -53.9, "ωB97M-V in C-PCM": -51.7}, "energy_without_thermal_terms_by_ωB97M-V_kJ_per_mol": -135.3, "centre": "Si2", "centre's_charge": 1.91, "centre's_neighbours": [{"atoms": "Si2–N10", "group": "NH₂(Si), which leaves", "length_ang": 1.952, "bond_order": 0.44, "charge": -0.95, "hydrogen_bonds_accepted": 0}, {"atoms": "Si2–F1", "group": "F", "length_ang": 1.719, "bond_order": 0.49, "charge": -0.61, "hydrogen_bonds_accepted": 1, "angle_from_the_leaving_atom": 87}, {"atoms": "Si2–F3", "group": "F", "length_ang": 1.687, "bond_order": 0.53, "charge": -0.64, "hydrogen_bonds_accepted": 0, "angle_from_the_leaving_atom": 179}, {"atoms": "Si2–N4", "group": "NH₂(Si)", "length_ang": 1.947, "bond_order": 0.45, "charge": -0.95, "hydrogen_bonds_accepted": 0, "angle_from_the_leaving_atom": 92}, {"atoms": "Si2–F11", "group": "F", "length_ang": 1.687, "bond_order": 0.53, "charge": -0.64, "hydrogen_bonds_accepted": 0, "angle_from_the_leaving_atom": 88}, {"atoms": "Si2–O12", "group": "OH", "length_ang": 1.741, "bond_order": 0.55, "charge": -0.88, "hydrogen_bonds_accepted": 0, "angle_from_the_leaving_atom": 87}]}, {"point": "saddle 5", "what": "Between the two ends of its descents, Si2–N10 breaks.", "unstable_mode_per_cm": "66i", "that_mode_mostly_changes": ["Si2–N10"], "free_energy_at_25_C_kJ_per_mol": {"ωB97M-V": -19.0, "PBE0-D3(BJ)": -7.8, "r²SCAN-D4": -20.1, "LC-ωPBE-D3(BJ)": -14.4, "ωB97M-V in C-PCM": -16.0}, "energy_without_thermal_terms_by_ωB97M-V_kJ_per_mol": -89.1, "centre": "Si2", "centre's_charge": 1.99, "centre's_neighbours": [{"atoms": "Si2–N10", "group": "NH₂(Si), which leaves", "length_ang": 3.147, "bond_order": 0.04, "charge": -1.03, "hydrogen_bonds_accepted": 0}, {"atoms": "Si2–F1", "group": "F", "length_ang": 1.642, "bond_order": 0.59, "charge": -0.6, "hydrogen_bonds_accepted": 0, "angle_from_the_leaving_atom": 69}, {"atoms": "Si2–F3", "group": "F", "length_ang": 1.634, "bond_order": 0.59, "charge": -0.6, "hydrogen_bonds_accepted": 0, "angle_from_the_leaving_atom": 175}, {"atoms": "Si2–N4", "group": "NH₂(Si)", "length_ang": 1.92, "bond_order": 0.47, "charge": -0.97, "hydrogen_bonds_accepted": 0, "angle_from_the_leaving_atom": 90}, {"atoms": "Si2–F11", "group": "F", "length_ang": 1.677, "bond_order": 0.55, "charge": -0.63, "hydrogen_bonds_accepted": 0, "angle_from_the_leaving_atom": 84}, {"atoms": "Si2–O12", "group": "OH", "length_ang": 1.663, "bond_order": 0.69, "charge": -0.88, "hydrogen_bonds_accepted": 0, "angle_from_the_leaving_atom": 73}]}, {"point": "the products' complex", "molecules": "Si₄H₁₃N₄OF₃ + 2 H₂O", "free_energy_at_25_C_kJ_per_mol": {"ωB97M-V": -50.7, "PBE0-D3(BJ)": -42.2, "r²SCAN-D4": -53.4, "LC-ωPBE-D3(BJ)": -46.8, "ωB97M-V in C-PCM": -48.6}, "energy_without_thermal_terms_by_ωB97M-V_kJ_per_mol": -121.4, "centre": "Si2", "centre's_charge": 1.95, "centre's_neighbours": [{"atoms": "Si2–N10", "group": "NH₃(Si), which leaves", "length_ang": 3.91, "bond_order": 0, "charge": -0.81, "hydrogen_bonds_accepted": 0}, {"atoms": "Si2–F1", "group": "F", "length_ang": 1.743, "bond_order": 0.44, "charge": -0.6, "hydrogen_bonds_accepted": 1}, {"atoms": "Si2–F3", "group": "F", "length_ang": 1.709, "bond_order": 0.5, "charge": -0.66, "hydrogen_bonds_accepted": 0}, {"atoms": "Si2–N4", "group": "NH(Si)", "length_ang": 1.721, "bond_order": 0.77, "charge": -1.2, "hydrogen_bonds_accepted": 0}, {"atoms": "Si2–F11", "group": "F", "length_ang": 1.647, "bond_order": 0.58, "charge": -0.61, "hydrogen_bonds_accepted": 0}, {"atoms": "Si2–O12", "group": "OH", "length_ang": 1.68, "bond_order": 0.68, "charge": -0.88, "hydrogen_bonds_accepted": 1}]}], "barrier": {"at_25_C_kJ_per_mol": {"ωB97M-V": 39.3, "PBE0-D3(BJ)": 36.2, "r²SCAN-D4": 30.8, "LC-ωPBE-D3(BJ)": 39.5, "ωB97M-V in C-PCM": 47.0}, "range_over_the_methods_kJ_per_mol": 16.2, "that_range_as_percent_of_ωB97M-V's_barrier": 41, "by_ωB97M-V_it_runs": "from intermediate 2 to saddle 4", "its_parts_by_ωB97M-V_kJ_per_mol": {"energy_in_a_vacuum": 109.1, "the_continuum": -72.6, "zero_point_energy": -7.6, "thermal_enthalpy": -8.8, "minus_T_times_entropy": 19.1}, "the_same_rise_by_the_structures'_B3LYP-D4_kJ_per_mol": 43.5}, "rates": [{"celsius": 25, "barrier_by_ωB97M-V_kJ_per_mol": 39.3, "log10_of_the_rate_per_second_with_1_mol_per_L_of_etchant": {"ωB97M-V": 5.9, "PBE0-D3(BJ)": 6.5, "r²SCAN-D4": 7.4, "LC-ωPBE-D3(BJ)": 5.9, "ωB97M-V in C-PCM": 4.6}}, {"celsius": 80, "barrier_by_ωB97M-V_kJ_per_mol": 47.0, "log10_of_the_rate_per_second_with_1_mol_per_L_of_etchant": {"ωB97M-V": 5.9, "PBE0-D3(BJ)": 6.0, "r²SCAN-D4": 6.8, "LC-ωPBE-D3(BJ)": 6.1, "ωB97M-V in C-PCM": 4.5}}], "another_path": {"mechanism": "associative: the centre takes a new group, and the bond breaks afterwards", "points": ["the reactants' complex", "saddle 1", "intermediate 1", "saddle 2", "intermediate 2", "saddle 3", "intermediate 3", {"point": "saddle 6", "what": "Between the two ends of its descents, H15 moves from O14 to N4, H29 moves from O12 to O13 and H31 moves from O13 to O14.", "unstable_mode_per_cm": "723i", "that_mode_mostly_changes": ["O14–H31", "O13–H31"], "free_energy_at_25_C_kJ_per_mol": {"ωB97M-V": 25.9, "PBE0-D3(BJ)": 28.0, "r²SCAN-D4": 9.5, "LC-ωPBE-D3(BJ)": 22.3, "ωB97M-V in C-PCM": 37.1}, "energy_without_thermal_terms_by_ωB97M-V_kJ_per_mol": -45.4, "centre": "Si2", "centre's_charge": 1.88, "centre's_neighbours": [{"atoms": "Si2–N10", "group": "NH₂(Si), which leaves", "length_ang": 2.01, "bond_order": 0.4, "charge": -0.94, "hydrogen_bonds_accepted": 0}, {"atoms": "Si2–F1", "group": "F", "length_ang": 1.733, "bond_order": 0.46, "charge": -0.61, "hydrogen_bonds_accepted": 0, "angle_from_the_leaving_atom": 85}, {"atoms": "Si2–F3", "group": "F", "length_ang": 1.699, "bond_order": 0.52, "charge": -0.64, "hydrogen_bonds_accepted": 0, "angle_from_the_leaving_atom": 173}, {"atoms": "Si2–N4", "group": "NH(Si)", "length_ang": 1.843, "bond_order": 0.58, "charge": -1.14, "hydrogen_bonds_accepted": 1, "angle_from_the_leaving_atom": 93}, {"atoms": "Si2–F11", "group": "F", "length_ang": 1.712, "bond_order": 0.5, "charge": -0.65, "hydrogen_bonds_accepted": 0, "angle_from_the_leaving_atom": 84}, {"atoms": "Si2–O12", "group": "OH", "length_ang": 1.77, "bond_order": 0.55, "charge": -0.86, "hydrogen_bonds_accepted": 1, "angle_from_the_leaving_atom": 90}], "other_changing_bonds": [{"atoms": "N4–H15", "length_ang": 1.538, "bond_order": 0.25}, {"atoms": "O12–H29", "length_ang": 1.482, "bond_order": 0.22}, {"atoms": "O13–H29", "length_ang": 1.046, "bond_order": 0.62}, {"atoms": "O13–H31", "length_ang": 1.172, "bond_order": 0.46}, {"atoms": "O14–H15", "length_ang": 1.072, "bond_order": 0.6}, {"atoms": "O14–H31", "length_ang": 1.251, "bond_order": 0.39}]}, "intermediate 5", "saddle 5", "the products' complex"], "barrier_at_25_C_kJ_per_mol": {"ωB97M-V": 39.6, "PBE0-D3(BJ)": 36.2, "r²SCAN-D4": 30.8, "LC-ωPBE-D3(BJ)": 39.5, "ωB97M-V in C-PCM": 47.4}}, "other_minima": [{"point": "intermediate 6", "what": "an adduct", "molecules": "Si₄H₁₃N₄OF₃ + 2 H₂O", "free_energy_at_25_C_kJ_per_mol": {"ωB97M-V": 13.4, "PBE0-D3(BJ)": 23.5, "r²SCAN-D4": 13.8, "LC-ωPBE-D3(BJ)": 11.8, "ωB97M-V in C-PCM": 16.2}, "energy_without_thermal_terms_by_ωB97M-V_kJ_per_mol": -74.0, "centre": "Si2", "centre's_charge": 1.89, "centre's_neighbours": [{"atoms": "Si2–N10", "group": "NH₂(Si), which leaves", "length_ang": 1.991, "bond_order": 0.4, "charge": -0.94, "hydrogen_bonds_accepted": 0}, {"atoms": "Si2–F1", "group": "F", "length_ang": 1.716, "bond_order": 0.5, "charge": -0.65, "hydrogen_bonds_accepted": 0, "angle_from_the_leaving_atom": 84}, {"atoms": "Si2–F3", "group": "F", "length_ang": 1.707, "bond_order": 0.51, "charge": -0.65, "hydrogen_bonds_accepted": 0, "angle_from_the_leaving_atom": 173}, {"atoms": "Si2–N4", "group": "NH(Si)", "length_ang": 1.837, "bond_order": 0.57, "charge": -1.16, "hydrogen_bonds_accepted": 1, "angle_from_the_leaving_atom": 93}, {"atoms": "Si2–F11", "group": "F", "length_ang": 1.704, "bond_order": 0.51, "charge": -0.65, "hydrogen_bonds_accepted": 0, "angle_from_the_leaving_atom": 87}, {"atoms": "Si2–O12", "group": "OH", "length_ang": 1.775, "bond_order": 0.51, "charge": -0.88, "hydrogen_bonds_accepted": 0, "angle_from_the_leaving_atom": 87}]}], "ways_into_side_wells": [{"from": "intermediate 3", "to": "intermediate 6", "point": "saddle 7", "what": "Between the two ends of its descents, H27 moves from O12 to N6.", "unstable_mode_per_cm": "964i", "that_mode_mostly_changes": ["O12–H27", "N6–H27"], "free_energy_at_25_C_kJ_per_mol": {"ωB97M-V": 27.0, "PBE0-D3(BJ)": 29.6, "r²SCAN-D4": 18.4, "LC-ωPBE-D3(BJ)": 22.1, "ωB97M-V in C-PCM": 30.0}, "energy_without_thermal_terms_by_ωB97M-V_kJ_per_mol": -41.7, "centre": "Si2", "centre's_charge": 1.89, "centre's_neighbours": [{"atoms": "Si2–N10", "group": "NH₂(Si), which leaves", "length_ang": 2.009, "bond_order": 0.4, "charge": -0.94, "hydrogen_bonds_accepted": 0}, {"atoms": "Si2–F1", "group": "F", "length_ang": 1.711, "bond_order": 0.5, "charge": -0.65, "hydrogen_bonds_accepted": 0, "angle_from_the_leaving_atom": 85}, {"atoms": "Si2–F3", "group": "F", "length_ang": 1.706, "bond_order": 0.5, "charge": -0.65, "hydrogen_bonds_accepted": 0, "angle_from_the_leaving_atom": 87}, {"atoms": "Si2–N4", "group": "NH(Si)", "length_ang": 1.814, "bond_order": 0.61, "charge": -1.19, "hydrogen_bonds_accepted": 0, "angle_from_the_leaving_atom": 92}, {"atoms": "Si2–F11", "group": "F", "length_ang": 1.729, "bond_order": 0.48, "charge": -0.6, "hydrogen_bonds_accepted": 1, "angle_from_the_leaving_atom": 173}, {"atoms": "Si2–O12", "group": "OH", "length_ang": 1.786, "bond_order": 0.51, "charge": -0.82, "hydrogen_bonds_accepted": 1, "angle_from_the_leaving_atom": 89}], "other_changing_bonds": [{"atoms": "N6–H27", "length_ang": 1.245, "bond_order": 0.47}, {"atoms": "O12–H27", "length_ang": 1.272, "bond_order": 0.36}]}], "net_reaction": {"about": "That bond's reaction with the neutral reagent, between separate molecules in the continuum with no explicit water, each at 1 mol/L but for water, which is pure. Against eight measured equilibria, ωB97M-V's net reactions are 28 kJ/mol (109%) too favourable for the four in which HF replaces a borate's OH, and 6 (47%) off on average for the rest. Against the NBS tables (Wagman et al., J. Phys. Chem. Ref. Data 11, Suppl. 2, 1982), ωB97M-V in SMD hydrates a lone HF 14 kJ/mol (43%) too weakly, and a water 4 kJ/mol (16%) too strongly, which by itself makes the side with HF too high.", "smiles": "F + F[Si]1(F)N[SiH2]N[SiH2]N[SiH2]N1 >> N[SiH2]N[SiH2]N[SiH2]N[Si](F)(F)F", "free_energy_at_25_C_kJ_per_mol": {"ωB97M-V": -29.4, "PBE0-D3(BJ)": -31.0, "r²SCAN-D4": -39.2, "LC-ωPBE-D3(BJ)": -25.0, "CCSD(T)": -30.3, "ωB97M-V in C-PCM": -30.2}, "energy_without_thermal_terms_by_ωB97M-V_kJ_per_mol": -66.0}, "other_saddles_or_held_points": {"about": "These are the structures' own B3LYP-D4 energies, with no thermal terms, above the reactants' complex. None is on the paths above.", "list": [{"between": ["the products' complex", "intermediate 6"], "is_a_saddle": true, "energy_kJ_per_mol": 12.3, "changing_bonds_ang": ["Si–N 3.17"]}, {"between": ["the reactants' complex", "intermediate 2"], "is_a_saddle": true, "energy_kJ_per_mol": 36.7, "changing_bonds_ang": ["Si–F 2.32", "F–H 1.27", "O–H 1.53", "O–H 1.10", "O–H 1.03"]}]}, "starts_in_the_search": 10066, "series": ["SiF₂ in a ring of NH and SiH₂, in which what changes is the ring's size", "SiF₂–NH in the ring SiF₂NH(SiH₂NH)₃ with each etchant"], "structures_ang": {"the separate cluster": ["F -1.476 -1.004 3.142", "Si -0.852 -0.326 1.822", "F -0.128 0.993 2.407", "N -2.122 0.031 0.770", "Si -1.997 0.249 -0.961", "N -0.626 1.196 -1.399", "Si 0.974 0.657 -1.783", "N 2.037 0.453 -0.430", "Si 2.022 -0.828 0.722", "N 0.377 -1.250 1.121", "H -3.028 0.258 1.185", "H -1.827 -1.055 -1.640", "H -3.265 0.894 -1.367", "H -0.692 2.186 -1.148", "H 1.612 1.648 -2.679", "H 0.802 -0.659 -2.440", "H 2.698 1.211 -0.256", "H 2.790 -0.371 1.902", "H 2.599 -2.091 0.201", "H 0.103 -2.193 0.833"], "the reactants' complex": ["F 1.861 -1.626 -1.558", "Si 0.849 -2.164 -0.412", "F 1.481 -3.606 -0.061", "N -0.706 -2.460 -0.999", "Si -1.928 -1.374 -1.625", "N -1.934 0.121 -0.779", "Si -2.529 0.451 0.801", "N -1.206 0.493 1.947", "Si -0.122 -0.850 2.208", "N 0.947 -1.066 0.861", "F -0.093 2.470 -1.501", "O 0.500 2.522 0.804", "O 2.856 1.268 0.503", "O 2.280 1.197 -2.175", "H -0.894 -3.445 -1.207", "H -1.682 -1.071 -3.055", "H -3.217 -2.086 -1.470", "H -1.366 0.863 -1.201", "H -3.196 1.770 0.886", "H -3.490 -0.638 1.109", "H -1.428 1.005 2.807", "H 0.649 -0.543 3.431", "H -0.864 -2.125 2.349", "H 1.722 -0.391 0.808", "H 0.160 2.518 -0.468", "H -0.078 1.851 1.250", "H 1.415 2.126 0.813", "H 3.712 1.656 0.738", "H 2.811 1.267 -0.487", "H 2.088 0.247 -2.245", "H 1.403 1.621 -2.071"], "saddle 1": ["F 2.235 1.641 1.719", "Si 0.620 1.370 1.771", "F 0.258 2.218 3.094", "N 0.579 -0.318 2.003", "Si 1.663 -1.526 1.411", "N 1.252 -1.995 -0.222", "Si 1.176 -0.955 -1.623", "N 1.922 0.574 -1.362", "Si 1.146 2.105 -1.123", "N 0.159 2.100 0.303", "F -1.740 1.083 1.967", "O -2.800 -0.220 0.329", "O -2.673 1.052 -2.013", "O -1.597 -2.558 0.066", "H -0.353 -0.672 2.220", "H 1.534 -2.756 2.227", "H 3.042 -1.000 1.508", "H 1.537 -2.953 -0.447", "H 1.798 -1.709 -2.738", "H -0.233 -0.643 -1.962", "H 2.941 0.584 -1.284", "H 2.239 3.101 -1.057", "H 0.223 2.439 -2.234", "H -0.839 2.239 0.158", "H -2.262 0.431 1.146", "H -2.737 0.249 -0.553", "H -2.329 -1.104 0.234", "H -1.878 0.763 -2.489", "H -2.547 2.006 -1.887", "H -1.718 -3.122 0.846", "H -0.621 -2.425 -0.008"], "intermediate 1": ["F 1.649 -1.044 -2.369", "Si 1.506 -1.151 -0.660", "F 2.851 -2.090 -0.596", "N 1.718 0.560 -0.458", "Si 1.787 1.372 1.032", "N 0.168 1.353 1.912", "Si -0.592 -0.116 2.734", "N -1.430 -1.109 1.639", "Si -0.932 -2.446 0.641", "N -0.034 -1.940 -0.750", "F 1.394 -1.246 1.099", "O 0.194 0.845 -3.749", "O -1.743 2.261 0.136", "O -1.707 0.360 -1.777", "H 1.776 1.136 -1.296", "H 2.747 0.871 2.029", "H 1.994 2.814 0.782", "H 0.228 2.086 2.637", "H -1.563 0.538 3.635", "H 0.486 -0.777 3.482", "H -2.400 -0.823 1.488", "H -2.180 -3.071 0.139", "H -0.200 -3.422 1.479", "H -0.312 -2.323 -1.653", "H -0.037 0.540 -4.639", "H -1.504 3.110 -0.265", "H -0.559 1.734 1.234", "H 0.776 0.148 -3.382", "H -1.731 1.602 -0.610", "H -1.130 0.609 -2.536", "H -1.220 -0.380 -1.358"], "saddle 2": ["F 1.623 -0.883 -2.342", "Si 1.488 -1.037 -0.636", "F 2.676 -2.164 -0.656", "N 1.781 0.631 -0.365", "Si 1.819 1.392 1.185", "N 0.297 1.305 2.045", "Si -0.493 -0.060 2.798", "N -1.434 -1.026 1.714", "Si -1.028 -2.302 0.639", "N -0.175 -1.680 -0.795", "F 1.374 -1.244 1.095", "O 0.033 0.893 -3.699", "O -1.660 2.072 0.077", "O -1.600 0.192 -1.733", "H 1.880 1.233 -1.180", "H 2.919 0.853 2.020", "H 2.067 2.838 0.955", "H 0.117 2.167 2.568", "H -1.446 0.549 3.758", "H 0.457 -0.926 3.528", "H -2.389 -0.683 1.592", "H -2.295 -2.866 0.115", "H -0.244 -3.370 1.291", "H -0.251 -2.317 -1.597", "H -0.210 0.597 -4.590", "H -1.396 2.941 -0.262", "H -0.962 1.826 0.735", "H 0.712 0.258 -3.390", "H -1.629 0.949 -1.062", "H -1.090 0.526 -2.531", "H -0.939 -0.663 -1.277"], "intermediate 2": ["F -1.106 -0.507 3.360", "Si -1.262 0.149 1.870", "F -2.277 1.354 2.498", "N -2.420 -0.334 0.704", "Si -2.385 -1.618 -0.458", "N -1.314 -1.252 -1.763", "Si -0.891 0.314 -2.343", "N 0.219 1.213 -1.353", "Si -0.110 2.315 -0.108", "N -0.019 1.475 1.527", "F -0.123 -0.988 1.276", "O 2.914 -0.099 -1.056", "O 1.573 -2.383 -0.402", "O 2.743 0.806 1.531", "H -3.312 0.155 0.767", "H -1.969 -2.923 0.106", "H -3.795 -1.733 -0.915", "H -0.751 -2.028 -2.114", "H -0.266 0.136 -3.673", "H -2.116 1.144 -2.414", "H 1.195 0.888 -1.401", "H 0.910 3.374 0.013", "H -1.481 2.842 -0.204", "H -0.109 2.202 2.251", "H 2.521 -0.995 -0.904", "H 3.764 -0.251 -1.495", "H 2.980 0.066 2.110", "H 2.082 -2.971 0.177", "H 0.931 -1.943 0.190", "H 0.964 1.115 1.611", "H 2.907 0.476 0.614"], "saddle 3": ["F 1.043 -2.619 -0.447", "Si 0.453 -1.083 -0.170", "F 1.799 -0.736 0.768", "N -0.684 -1.272 1.128", "Si -0.367 -1.582 2.793", "N -0.040 -0.116 3.653", "Si -0.858 1.363 3.325", "N -0.399 2.184 1.863", "Si -0.838 1.844 0.251", "N 0.384 0.787 -0.579", "F -0.636 -1.285 -1.445", "O 2.114 -0.757 -2.000", "O -0.006 1.505 -3.406", "O 0.266 -1.180 -4.042", "H 0.188 -1.761 -4.814", "H 0.788 -2.483 3.031", "H -1.600 -2.234 3.308", "H 0.818 -0.074 4.205", "H -0.615 2.303 4.441", "H -2.295 1.033 3.174", "H 0.323 2.900 1.974", "H -0.822 3.081 -0.558", "H -2.134 1.154 0.169", "H 0.248 0.929 -1.600", "H 1.315 1.178 -0.391", "H 0.023 0.611 -3.809", "H 2.736 -1.492 -1.892", "H -1.626 -1.523 0.828", "H -0.910 1.820 -3.560", "H 1.650 -0.948 -2.844", "H -0.318 -1.548 -3.354"], "intermediate 3": ["F -0.998 1.824 -1.658", "Si -0.328 1.438 -0.143", "F -0.827 2.920 0.497", "N 0.340 0.864 1.418", "Si 1.729 -0.084 1.717", "N 1.332 -1.676 1.100", "Si -0.017 -2.556 1.773", "N -1.537 -2.023 1.141", "Si -2.413 -0.596 1.487", "N -2.130 0.705 0.265", "F 1.168 2.074 -0.701", "O 0.065 -0.220 -0.920", "O 2.166 2.103 -3.206", "O 1.010 -0.354 -3.328", "H 0.306 -0.395 -3.995", "H 2.982 0.309 1.022", "H 1.978 -0.077 3.182", "H 2.110 -2.247 0.759", "H -0.059 -2.326 3.237", "H 0.156 -3.987 1.447", "H -1.893 -2.567 0.352", "H -3.865 -0.867 1.381", "H -2.069 -0.058 2.812", "H -2.702 1.520 0.523", "H -2.525 0.404 -0.634", "H 1.435 0.535 -3.444", "H 0.541 -0.891 -0.358", "H 0.078 1.469 2.195", "H 1.758 2.800 -3.743", "H 1.793 2.220 -2.305", "H 0.418 -0.263 -1.873"], "intermediate 4": ["F -0.463 0.081 2.347", "Si -0.816 0.789 0.813", "F -1.212 1.543 -0.644", "N 0.886 1.747 0.950", "Si 1.783 2.452 -0.464", "N 2.681 1.260 -1.290", "Si 2.285 0.353 -2.719", "N 0.615 -0.033 -2.773", "Si -0.315 -1.027 -1.690", "N -0.174 -0.619 -0.038", "F -1.541 2.087 1.645", "O -2.570 0.020 0.872", "O -2.758 -2.547 1.243", "O -0.602 -2.583 2.910", "H 0.734 2.496 1.637", "H 2.695 3.438 0.157", "H 0.800 3.105 -1.340", "H 3.601 1.056 -0.892", "H 2.584 1.108 -3.962", "H 3.152 -0.851 -2.661", "H 0.083 0.416 -3.519", "H -1.702 -0.959 -2.220", "H 0.156 -2.438 -1.783", "H -1.992 -2.703 1.853", "H -2.641 -0.987 0.987", "H -2.550 -3.043 0.437", "H -3.175 0.436 1.508", "H 1.527 1.099 1.425", "H -0.802 -2.730 3.847", "H 0.220 -1.352 0.547", "H -0.487 -1.614 2.818"], "saddle 4": ["F -1.331 0.528 -1.386", "Si -1.384 -0.873 -0.365", "F -1.714 -1.850 -1.731", "N 0.536 -1.109 -0.910", "Si 1.069 -0.280 -2.424", "N 1.443 1.365 -2.139", "Si 0.545 2.729 -1.544", "N 0.155 2.686 0.136", "Si -1.130 1.913 0.990", "N -0.946 0.179 1.083", "F -3.055 -0.683 -0.117", "O -1.266 -2.319 0.649", "O 0.694 -2.757 2.177", "O 1.358 -0.439 2.124", "H 1.167 -0.837 -0.149", "H 0.039 -0.525 -3.446", "H 2.332 -0.944 -2.826", "H 2.445 1.554 -2.206", "H 1.456 3.883 -1.748", "H -0.695 2.918 -2.323", "H 0.923 2.987 0.741", "H -1.073 2.413 2.390", "H -2.428 2.323 0.404", "H -1.474 -0.170 1.889", "H 0.377 -3.043 3.050", "H 1.088 -1.659 2.253", "H -1.552 -3.117 0.182", "H 0.672 -2.121 -1.008", "H -0.144 -2.647 1.561", "H 0.438 -0.091 1.701", "H 1.455 -0.015 2.992"], "intermediate 5": ["F -1.387 -2.354 0.545", "Si -1.471 -0.872 -0.322", "F -1.962 -1.679 -1.719", "N 0.374 -1.187 -0.860", "Si 0.945 -0.177 -2.249", "N 1.377 1.403 -1.765", "Si 0.461 2.746 -1.162", "N 0.011 2.668 0.511", "Si -1.199 1.806 1.353", "N -0.903 0.018 1.320", "F -3.066 -0.643 0.175", "O -1.334 0.684 -1.092", "O 0.606 -3.306 2.179", "O 1.908 -0.950 1.669", "H 1.032 -1.080 -0.066", "H -0.060 -0.283 -3.318", "H 2.197 -0.836 -2.696", "H 2.384 1.572 -1.781", "H 1.407 3.891 -1.230", "H -0.698 3.045 -2.025", "H 0.639 3.191 1.124", "H -1.061 2.178 2.783", "H -2.588 2.037 0.929", "H -1.408 -0.432 2.093", "H 0.972 -4.122 1.806", "H 1.618 -1.861 1.916", "H -2.065 0.932 -1.674", "H 0.442 -2.181 -1.108", "H -0.131 -3.060 1.581", "H 0.092 -0.154 1.533", "H 2.868 -0.993 1.550"], "saddle 5": ["F 0.598 2.461 -1.888", "Si 1.352 1.003 -1.929", "F 2.902 1.292 -2.358", "N 1.764 1.278 -0.074", "Si 2.377 -0.134 0.885", "N 1.093 -1.099 1.464", "Si 0.089 -2.309 0.745", "N -1.489 -1.743 0.258", "Si -2.075 -0.975 -1.192", "N -1.689 0.696 -1.181", "F 0.815 0.775 -3.500", "O 1.107 -0.592 -1.529", "O -2.068 0.347 2.250", "O -0.327 2.360 1.576", "H 0.925 1.649 0.428", "H 3.042 0.475 2.058", "H 3.358 -0.843 0.048", "H 0.841 -0.883 2.432", "H 0.832 -2.955 -0.354", "H -0.210 -3.310 1.799", "H -2.215 -2.343 0.659", "H -3.531 -1.291 -1.190", "H -1.496 -1.527 -2.442", "H -1.919 1.272 -0.374", "H -1.889 -0.012 3.133", "H -1.858 -0.388 1.629", "H -1.791 1.232 -2.040", "H 2.436 2.055 -0.018", "H 0.858 -1.176 -2.260", "H -0.862 3.035 1.133", "H -0.970 1.652 1.829"], "the products' complex": ["F -0.606 -0.599 -0.664", "Si -0.581 -0.293 -2.380", "F -0.612 0.048 -4.055", "N 0.941 -1.090 -2.485", "Si 1.694 -2.112 -1.314", "N 2.319 -1.356 0.112", "Si 1.586 -1.207 1.655", "N 1.258 0.463 2.030", "Si 1.198 1.850 1.053", "N -0.527 2.264 0.578", "F -1.965 -1.175 -2.519", "O -0.833 1.326 -2.008", "O -2.597 -1.269 1.022", "O -2.347 1.092 2.383", "H 1.375 -1.089 -3.407", "H 0.758 -3.157 -0.837", "H 2.832 -2.743 -2.030", "H 3.223 -0.891 0.000", "H 0.364 -2.039 1.651", "H 2.471 -1.686 2.750", "H 1.126 0.646 3.029", "H 1.636 3.045 1.800", "H 1.896 1.675 -0.228", "H -1.233 1.863 1.246", "H -1.909 -1.089 0.345", "H -3.204 1.542 2.422", "H -0.879 1.920 -2.770", "H -0.687 3.279 0.551", "H -3.424 -1.351 0.524", "H -0.746 1.902 -0.383", "H -2.528 0.230 1.930"], "saddle 6": ["F -1.408 0.424 -1.343", "Si -1.325 -0.993 -0.349", "F -1.858 -1.974 -1.630", "N 0.452 -1.195 -0.797", "Si 1.107 -0.363 -2.185", "N 1.459 1.298 -1.872", "Si 0.421 2.659 -1.659", "N -0.227 2.862 -0.058", "Si -1.390 2.025 0.877", "N -0.914 0.301 1.133", "F -2.953 -0.752 0.122", "O -1.185 -2.338 0.794", "O 0.676 -2.488 2.491", "O 2.045 -0.943 1.245", "H 1.448 -0.993 0.357", "H 0.237 -0.462 -3.381", "H 2.402 -1.026 -2.495", "H 2.413 1.457 -1.540", "H 1.246 3.873 -1.875", "H -0.664 2.598 -2.658", "H 0.295 3.547 0.492", "H -1.388 2.649 2.222", "H -2.758 2.029 0.337", "H -1.391 -0.067 1.963", "H 0.386 -2.102 3.335", "H 2.924 -1.288 1.021", "H -2.043 -2.599 1.160", "H 0.629 -2.200 -0.895", "H -0.143 -2.458 1.841", "H 0.082 0.272 1.376", "H 1.424 -1.750 1.972"], "intermediate 6": ["F 1.066 1.558 -3.052", "Si 1.025 1.513 -1.336", "F 2.707 1.806 -1.326", "N 0.907 1.388 0.493", "Si 1.799 0.153 1.251", "N 0.830 -1.408 1.359", "Si 0.206 -2.350 -0.089", "N -1.153 -1.613 -0.813", "Si -1.321 -0.479 -2.094", "N -0.924 1.196 -1.586", "F 0.668 3.178 -1.282", "O 1.205 -0.253 -1.328", "O -1.759 1.330 1.356", "O -1.565 -0.983 2.759", "H -0.790 1.356 1.115", "H 1.977 0.488 2.685", "H 3.095 -0.281 0.699", "H 1.395 -2.068 1.917", "H 1.347 -2.741 -0.925", "H -0.314 -3.554 0.602", "H -2.042 -1.992 -0.479", "H -2.772 -0.468 -2.405", "H -0.575 -0.783 -3.324", "H -1.450 1.434 -0.734", "H -1.748 -0.098 2.352", "H -1.931 2.166 1.815", "H -1.244 1.864 -2.295", "H 1.010 2.289 0.964", "H 1.838 -0.596 -1.972", "H -0.019 -1.239 1.965", "H -1.471 -0.815 3.708"], "saddle 7": ["F -1.025 1.799 -1.692", "Si -0.337 1.402 -0.176", "F -0.903 2.882 0.458", "N 0.316 0.913 1.443", "Si 1.703 -0.022 1.713", "N 1.247 -1.572 0.907", "Si -0.027 -2.543 1.713", "N -1.584 -2.023 1.211", "Si -2.435 -0.567 1.531", "N -2.155 0.657 0.244", "F 1.138 2.139 -0.697", "O 0.123 -0.191 -0.838", "O 2.258 2.036 -3.134", "O 0.981 -0.372 -3.421", "H 0.258 -0.305 -4.064", "H 2.967 0.372 1.046", "H 1.945 -0.230 3.158", "H 2.044 -2.135 0.586", "H 0.130 -2.327 3.166", "H 0.180 -3.949 1.319", "H -2.014 -2.609 0.491", "H -3.887 -0.849 1.479", "H -2.054 0.013 2.827", "H -2.745 1.478 0.430", "H -2.510 0.289 -0.646", "H 1.447 0.499 -3.467", "H 0.719 -1.016 -0.074", "H 0.053 1.541 2.201", "H 1.925 2.766 -3.679", "H 1.847 2.168 -2.250", "H 0.393 -0.243 -1.788"]}, "run_times": ["search by a learned potential (OrbMol-v2) plus a model of solvation (31 atoms): 895 s on 32 vCPUs (AMD EPYC).", "convergence of saddles, with the descents to their ends, by B3LYP-D4 in C-PCM water, in PySCF, 9 runs (31 atoms): 404 to 1,326 s each on 16 vCPUs (AMD EPYC, Intel Xeon).", "relaxation of the lowest candidates by B3LYP-D4 in C-PCM water, in PySCF, 9 runs (31 atoms): 53 to 786 s each on 16 vCPUs (AMD EPYC, Intel Xeon).", "vibrations by B3LYP-D4 in C-PCM water, in PySCF, 15 runs (31 atoms): 575 to 1,364 s each on 32 vCPUs (AMD EPYC, Intel Xeon).", "def2-TZVPD single points in PySCF, in four functionals in SMD water, and in ωB97M-V also in C-PCM and a vacuum, 17 runs (31 atoms): 620 to 1,123 s each on 8 vCPUs (AMD EPYC, Intel Xeon).", "search by a learned potential (OrbMol-v2) plus a model of solvation, 4 runs (11 to 22 atoms): 125 to 356 s each on 16 vCPUs (AMD EPYC).", "relaxation of the lowest candidates by B3LYP-D4 in C-PCM water, in PySCF, 2 runs (20 to 22 atoms): 271 to 548 s each on 8 vCPUs (AMD EPYC).", "vibrations by B3LYP-D4 in C-PCM water, in PySCF, 2 runs (20 to 22 atoms): 502 to 565 s each on 16 vCPUs (AMD EPYC).", "relaxation of the lowest candidates by B3LYP-D4 in C-PCM water, in PySCF, 6 runs (2 to 11 atoms): 12 to 117 s each on 4 vCPUs (AMD EPYC, Intel Xeon).", "vibrations by B3LYP-D4 in C-PCM water, in PySCF, 3 runs (2 to 11 atoms): 7 to 113 s each on 4 vCPUs (AMD EPYC, Intel Xeon).", "def2-TZVPD single points in PySCF, in four functionals in SMD water, and in ωB97M-V also in C-PCM and a vacuum, 5 runs (2 to 22 atoms): 11 to 771 s each on 4 vCPUs (AMD EPYC, Intel Xeon).", "search by a learned potential (OrbMol-v2) plus a model of solvation (2 atoms): 11 s on 4 vCPUs (AMD EPYC)."]}